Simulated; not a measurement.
{"formula": "KPbHF6", "space_group": "P1", "property": "effective masses", "method": {"name": "r²SCAN without spin–orbit coupling or phonons, as the bare bands' conductivity masses, averaged over each edge's carriers at 300 K", "program": "The DFT code and BoltzTraP2 26.3.1", "known_error": "We have no test on bands as narrow as its holes', whose masses depend strongly on the functional, and whose real carriers often hop as small polarons, while in our tests the electrons' masses of 12 semiconductors were 8% off HSE06's."}, "notes": ["A carrier's mass is the harmonic mean over directions.", "The distance to the next band is the least at one k-point, among the states within 0.1 eV of the edge.", "Coordinates of k are in the reciprocal axes of the conventional cell.", "The remaining notes are on the crystal's structure and ground state.", "The gap of a halide in r²SCAN is typically 25 to 35% too narrow, by our tests."], "caution": "The crystal's structure or ground state is in some doubt; see the notes after the results.", "structure": {"cell": {"a": 4.787, "b": 5.369, "c": 5.934, "alpha": 86.16, "beta": 64.89, "gamma": 81.86}, "sites": [["K", "1a", 0, 0, 0], ["Pb", "1a", 0.6523, 0.5582, 0.6028], ["H", "1a", 0.3638, 0.4888, 0.2945], ["F", "1a", 0.0984, 0.6043, 0.315], ["F", "1a", 0.2034, 0.4771, 0.8009], ["F", "1a", 0.5086, 0.879, 0.4608], ["F", "1a", 0.5737, 0.3972, 0.2845], ["F", "1a", 0.6096, 0.7608, 0.8988], ["F", "1a", 0.8374, 0.2066, 0.642]], "relaxed_in": "r²SCAN", "starting_structure": "a calculated one from the Alexandria database"}, "values": {"electron_mass_mₑ": 1.1, "electron_masses_by_direction_mₑ": {"at 18° from a": 0.99, "at 12° from [11−1]": 1.2, "at 11° from [011]": 1.3}, "electron_density_of_states_mass_mₑ": 1.1, "effective_density_of_conduction_states_at_300_K_per_cm3": 2.9e+19, "conduction_bottom_at": "Γ", "distance_to_the_next_conduction_band_eV": "over 5", "hole_mass_mₑ": 16, "hole_masses_by_direction_mₑ": {"at 8° from [110]": 8.8, "at 7° from [1−10]": 23, "at 9° from the normal to the ab plane": 38}, "hole_density_of_states_mass_mₑ": 16, "effective_density_of_valence_states_at_300_K_per_cm3": 1.7e+21, "valence_top_at": "zone-boundary point k = (0.5, 0.5, 0)", "distance_to_the_next_valence_band_eV": 0.01}, "ground_state": {"method": "r²SCAN", "program": "dft", "energy_above_hull_meV_per_atom": 47, "magnetic_order": "none"}, "notes_on_the_results": {"notes": ["Electrons, whose edge lies at Γ: 0.99 mₑ at 18° from a, 1.17 at 12° from [11−1] and 1.27 at 11° from [011], with a harmonic mean of 1.13. Their density-of-states mass, with all bands and valleys, is 1.09 mₑ. At the edge's own wavevector, the next band lies 6.10 eV higher. Among the states within 0.1 eV of the edge, that vertical distance falls to about 5.74 eV.", "The remaining notes are on the crystal's structure and ground state.", "Started from a learned potential's guess instead, DFT relaxes the crystal into another form, with space group P1 and 15.21 Å³ per atom, which is 25 meV per atom lower, and which the energy above the hull doesn't count."]}, "run_times": {"this_property": ["r²SCAN single point with band energies, 4 runs (9 atoms, 72 k-points): from 6 s (bands at 196 k-points) to 16 s (bands at 320 k-points) on 16 vCPUs, summing to 50 s.", "r²SCAN single point with band energies (9 atoms, 72 k-points, bands at 140 k-points): 19 s on 4 vCPUs (Intel Xeon).", "BoltzTraP2, band interpolation and Boltzmann transport (9 atoms, 7 bands, 606 irreducible k-points): 20 s on 4 vCPUs (AMD EPYC).", "Together these used 16 vCPU-minutes."]}}